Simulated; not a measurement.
{"formula": "Rb3LaAs2O6", "space_group": "P-3m1", "property": "relaxed structure and formation energy", "method": {"name": "r²SCAN", "program": "dft", "known_error": "On oxides and halides in our tests, it missed measured formation enthalpies by 0.07 eV per atom and volumes by 1% on average. Its competing phases and elements may have used any of our builds. Put on one zero, their energies agreed within 0.13 meV per atom in nine of ten, but about one magnetic run in fifty ended in another state."}, "notes": ["A learned potential took the relaxation's first steps, and DFT finished it. No distortion of lower symmetry was looked for, except any that an order of spins or orbitals brings, so the crystal may be unstable against one.", "The hull is built from a list of measured and predicted phases of these elements, in the same method. Most of those were relaxed by a learned potential and then loosely by DFT, which in a few left the potential's cell as it was.", "A label such as Rb1 counts that element's sites, in the structure's order.", "Our list of phases has no other structure of this formula, so none was compared.", "The gap in r²SCAN is typically 20 to 30% too narrow, by our tests."], "structure": {"cell": {"a": 6.096, "c": 7.445}, "sites": [["Rb", "1a", 0, 0, 0], ["Rb", "2d", "1/3", "2/3", 0.3298], ["La", "1b", 0, 0, 0.5], ["As", "2d", "1/3", "2/3", 0.7969], ["O", "6i", 0.1843, 0.8157, 0.6893]], "relaxed_in": "r²SCAN", "before_relaxation": {"source": "a guess, made by putting other elements into another crystal's structure, and relaxing or resizing it with learned potentials", "space_group": "P-3m1", "cell": {"a": 6.076, "c": 7.491}, "sites": [["Rb", "1a", 0, 0, 0], ["Rb", "2d", "1/3", "2/3", 0.3308], ["La", "1b", 0, 0, 0.5], ["As", "2d", "1/3", "2/3", 0.7963], ["O", "6i", 0.1842, 0.8158, 0.6875]]}}, "values": {"formation_energy_eV_per_atom": -2.176, "energy_above_hull_meV_per_atom": 0, "cohesive_energy_eV_per_atom": 4.59, "band_gap_eV": 4.07, "gap_is_direct": false, "least_direct_gap_eV": 4.24, "density_g_per_cm3": 4.44, "volume_Å3_per_atom": 19.97, "magnetic_order": "none", "dimensions_of_bonding": 3, "is_polar": false, "nearest_neighbours_Å": {"As–O": 1.77, "La–O": 2.4, "Rb–O": 3.02}, "neighbours": {"Rb1": "6 O at 3.02 Å", "Rb2": "9 O (6 at 3.06 and 3 at 3.10 Å), 5 As (1 at 3.48, 3 at 3.64 and 1 at 3.97 Å) and 3 La at 3.74 Å", "La": "6 O at 2.40 Å [LaO₆ octahedron]", "As": "3 O at 1.77 Å and 8 Rb at 3.48 to 3.97 Å", "O": "1 As at 1.77 Å, 1 La at 2.40 Å and 4 Rb (1 at 3.02, 2 at 3.06 and 1 at 3.10 Å)"}, "shortest_distances_of_other_pairs_Å": {"Rb–La": 3.72}, "lowest_mixture_of_other_formulas": [{"formula": "Rb3AsO4", "space_group": "Pnma", "share_of_atoms": 0.6, "formation_energy_eV_per_atom": -1.857, "structure_is_by_analogy": true}, {"formula": "La3O3(AsO4)", "space_group": "C2/m", "share_of_atoms": 0.275, "formation_energy_eV_per_atom": -3.129, "structure_is_by_analogy": true}, {"formula": "Rb3As7", "space_group": "Pbca", "share_of_atoms": 0.083, "formation_energy_eV_per_atom": -0.472, "structure_is_from": "the Materials Project"}, {"formula": "LaAsO3", "space_group": "P2_1/c", "share_of_atoms": 0.042, "formation_energy_eV_per_atom": -2.667, "structure_is_from": "Alexandria"}], "energy_above_that_mixture_meV_per_atom": -51}, "notes_on_the_results": {"notes": ["Through its 6 O, La shares corners with 6 As. Through its 3 O, As shares corners with 3 La. That count leaves out Rb.", "The formation energy is relative to bcc Rb, double hcp La, black As (not its usual form) and O₂ molecules.", "The relaxed crystal is itself among the listed phases, one built by analogy with a form of Rb₃LaSb₂O₆.", "No moments survive from a start with parallel spins.", "The band gap is indirect, from Γ to K. The least direct gap lies at a point near k = (0.01, 0.4, 0.28). Here k is in the reciprocal axes of the conventional cell."]}, "run_times": {"relaxation_and_ground_state": ["The learned potential PET-MAD, first guess at the structure, which DFT may not use (12 atoms): 12 s on 4 vCPUs (AMD EPYC).", "r²SCAN single point, 2 runs (12 atoms): 13 s (36 k-points, spin-polarised) and 14 s (144 k-points) on 4 vCPUs (Intel Xeon).", "r²SCAN relaxation (12 atoms, 36 k-points, 5 steps): 15 s on 4 vCPUs (Intel Xeon).", "r²SCAN single point with band energies, 3 runs (12 atoms, 36 k-points): from 13 s (bands at 19 k-points) to 22 s (bands at 39 k-points) on 4 vCPUs (Intel Xeon), summing to 49 s.", "Together these used 6.9 vCPU-minutes."]}}